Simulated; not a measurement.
{"formula": "Cr5Se8", "space_group": "C2/m", "property": "Bader charges", "method": {"name": "r²SCAN, with Bader's analysis of the density", "program": "our DFT code", "known_error": "In our tests on over 100 crystals, our DFT code's and VASP's mean charges of an element differed by 0.01 e in the median, and by about 0.3 e at most, in perchlorates, where our DFT code's match a calculation with all the electrons."}, "notes": ["Sites are numbered by element in the order of the structure's list, and are given only where an element's atoms differ by 0.05 e or more.", "A Bader charge is not an oxidation state: in a salt it's usually smaller, and in an alloy it also counts how the atoms share the space.", "Our own script averages the atoms' charges, and gives any maximum of the density on a bond between two like atoms of a non-metal or metalloid to those atoms.", "Electrons between the atoms, as in an electride, count as an atom's unless the density has a maximum there.", "The remaining notes are on the crystal's structure and ground state.", "Without a U, r²SCAN can turn an insulating sulfide or selenide with moments into a metal, as r²SCAN did GaV₄S₈ in our tests, though most such metals had no gap in HSE06 either.", "r²SCAN can give a metal moments that are too large, or that the real one lacks, and can choose the wrong order.", "r²SCAN's large moments on Cr made several metals' volumes over 5% too large in our tests."], "caution": "The crystal's structure or ground state is in some doubt; see the notes after the results.", "structure": {"cell": {"a": 18.849, "b": 3.613, "c": 9.033, "beta": 104.08}, "sites": [["Cr", "2a", 0, 0, 0], ["Cr", "4i", 0.2956, 0, 0.6591], ["Cr", "4i", 0.3436, 0, 0.0245], ["Se", "4i", 0.0862, 0, 0.8221], ["Se", "4i", 0.1698, 0, 0.4964], ["Se", "4i", 0.2379, 0, 0.1569], ["Se", "4i", 0.4248, 0, 0.8437]], "relaxed_in": "r²SCAN", "starting_structure": "a calculated one from the Open Quantum Materials Database"}, "values": {"mean_charges_e": {"Cr": 1.23, "Se": -0.77}, "charges_of_unlike_sites_e": {"Se1": -0.68, "Se2": -0.68, "Se3": -0.91, "Se4": -0.8}, "mean_basin_volumes_Å3": {"Cr": 10.6, "Se": 28.5}}, "ground_state": {"method": "r²SCAN", "program": "our DFT code", "energy_above_hull_meV_per_atom": 14, "magnetic_order": "ferromagnetic"}, "notes_on_the_results": {"notes": ["The basins leave out 6% of the cell, where the density is under 0.001 electrons per bohr³.", "The remaining notes are on the crystal's structure and ground state.", "Another structure of this formula, one from the Materials Project in space group C2/m too but with its atoms arranged differently, lies 9 meV per atom below the crystal."]}, "run_times": {"this_property": ["Our DFT code, r²SCAN single point with Bader charges (13 atoms, 432 k-points, spin-polarised): 68 s on 16 vCPUs (AMD EPYC)."]}}